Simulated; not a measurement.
{"formula": "Zn(NH3)2Se4", "space_group": "P2_1", "property": "Seebeck coefficient against doping and temperature", "of": {"carriers": "holes"}, "method": {"name": "Boltzmann equation at a constant relaxation time, on r²SCAN's bands with spin–orbit coupling and without rVV10", "program": "The DFT code and BoltzTraP2 26.3.1", "known_error": "In our only tests with gaps over 1 eV in r²SCAN, on three oxides and TiCoSb, whose gaps reach 2.2 eV, it fell short of all 14 measured coefficients, typically by a third. Our checks add no k-points between the lines that a note describes, so a value can occasionally be off by several times what they show, above all where many bands cross near an edge, as in a supercell."}, "notes": ["Each mass is that of one parabolic band with as many holes and the same conductivity or Seebeck coefficient. Those are of the holes alone, and count the undoped crystal's own among them.", "The values without an axis are for grains of all orientations side by side. In so low a symmetry the axes are the conductivity's principal ones, which are found anew at each doping and temperature.", "While one sign of carrier conducts, the coefficient depends on how the relaxation time changes with energy, and not on its length. The second set of values has scattering in proportion to the density of states, which in doped crystals missed measurements by more, nearly always falling short, and sometimes had the wrong sign.", "The highest power factor is sought among the dopings of 10¹⁷ to 10²¹ per cm³ that give the coefficient the carriers' own sign, and leave the Fermi level within 0.5 eV of the gap.", "Doping only moves the Fermi level in the static crystal's bands, which is crude at 10²¹ per cm³. Phonon drag and polarons are left out, and whether the crystal can be so doped or so heated isn't calculated.", "The remaining notes are on the crystal's structure and ground state.", "The gap in r²SCAN+rVV10 is typically 20 to 30% too narrow, by our tests."], "caution": "Some of these results are doubtful; see the notes after them.", "values": {"net_doping_per_cm3": [1e+18, 1e+19, 1e+20, 1e+21], "seebeck_coefficient_microvolt_per_K": {"300 K": [613, 416, 231, 89], "600 K": [715, 516, 320, 136], "900 K": [621, 554, 358, 162]}, "seebeck_coefficient_with_scattering_by_density_of_states_microvolt_per_K": {"300 K": [514, 318, 140, 32], "600 K": [633, 435, 242, 79], "900 K": [314, 492, 300, 118]}, "seebeck_coefficient_by_axis_microvolt_per_K": {"best conducting": {"300 K": [625, 428, 242, 93], "600 K": [721, 523, 326, 139], "900 K": [740, 557, 359, 161]}, "second": {"300 K": [595, 398, 212, 87], "600 K": [709, 511, 317, 143], "900 K": [294, 558, 368, 179]}, "third": {"300 K": [591, 394, 212, 69], "600 K": [692, 494, 298, 116], "900 K": [554, 535, 340, 146]}}, "conductivity_over_relaxation_time_1e18_per_ohm_m_s": {"300 K": [0.017, 0.17, 1.6, 12], "600 K": [0.012, 0.12, 1.2, 9.7], "900 K": [0.0098, 0.089, 0.88, 7.5]}, "conductivity_over_relaxation_time_by_axis_1e18_per_ohm_m_s": {"best conducting": {"300 K": [0.033, 0.33, 3.2, 26], "600 K": [0.025, 0.25, 2.4, 21], "900 K": [0.019, 0.19, 1.8, 16]}, "second": {"300 K": [0.0097, 0.096, 0.89, 5.5], "600 K": [0.0059, 0.058, 0.56, 4.5], "900 K": [0.0061, 0.044, 0.43, 3.7]}, "third": {"300 K": [0.0095, 0.094, 0.85, 5.3], "600 K": [0.0057, 0.057, 0.54, 4.0], "900 K": [0.0043, 0.038, 0.37, 3.0]}}, "undoped_seebeck_coefficient_microvolt_per_K": {"600 K": -653, "900 K": -516}, "undoped_seebeck_coefficient_with_scattering_by_density_of_states_microvolt_per_K": {"600 K": -967, "900 K": -703}, "undoped_seebeck_coefficient_by_axis_microvolt_per_K": {"best conducting": {"600 K": -1051, "900 K": -745}, "second": {"600 K": -333, "900 K": -386}, "third": {"600 K": 762, "900 K": 587}}, "undoped_conductivity_over_relaxation_time_1e18_per_ohm_m_s": {"600 K": 6.7e-05, "900 K": 0.0067}, "undoped_conductivity_over_relaxation_time_by_axis_1e18_per_ohm_m_s": {"best conducting": {"600 K": 0.00012, "900 K": 0.013}, "second": {"600 K": 5.5e-05, "900 K": 0.0055}, "third": {"600 K": 2.3e-05, "900 K": 0.002}}, "undoped_carriers_of_each_sign_per_cm3": {"600 K": 1200000000000000.0, "900 K": 1.4e+17}, "fermi_level_below_the_valence_band_top_eV": {"300 K": [-0.11, -0.05, 0.02, 0.11], "600 K": [-0.3, -0.18, -0.06, 0.08], "900 K": [-0.51, -0.34, -0.16, 0.04]}, "conductivity_mass_in_electron_masses": {"300 K": [1.6, 1.6, 1.7, 2.3], "600 K": [2.3, 2.3, 2.4, 2.9], "900 K": [3.1, 3.2, 3.2, 3.7]}, "seebeck_mass_in_electron_masses": {"300 K": [2.5, 2.5, 2.7, 3.1], "600 K": [2.8, 2.8, 2.8, 2.7], "900 K": [2.5, 2.5, 2.5, 2.3]}, "highest_power_factor_over_relaxation_time_1e10_W_per_m_K2_s": {"300 K": 11, "600 K": 19, "900 K": 21}, "doping_at_that_power_factor_per_cm3": {"300 K": 4e+20, "600 K": 6e+20, "900 K": 7e+20}, "seebeck_coefficient_at_that_power_factor_microvolt_per_K": {"300 K": 138, "600 K": 178, "900 K": 192}, "gap_of_these_bands_eV": 1.24}, "structure": {"cell": {"a": 5.75, "b": 11.36, "c": 6.334, "beta": 113.74}, "sites": [["Zn", "2a", 0.1708, 0, 0.1148], ["N", "2a", 0.1521, 0.1176, 0.8659], ["N", "2a", 0.1884, 0.5072, 0.8945], ["H", "2a", 0.0307, 0.6411, 0.2338], ["H", "2a", 0.1887, 0.5135, 0.7339], ["H", "2a", 0.2284, 0.0868, 0.7556], ["H", "2a", 0.3056, 0.4385, 0.9737], ["H", "2a", 0.2748, 0.5818, 0.9806], ["H", "2a", 0.2472, 0.1932, 0.937], ["Se", "2a", 0.0302, 0.8197, 0.6162], ["Se", "2a", 0.2853, 0.8092, 0.0199], ["Se", "2a", 0.3847, 0.2758, 0.4246], ["Se", "2a", 0.4621, 0.0709, 0.4878]], "relaxed_in": "r²SCAN+rVV10", "starting_structure": "a calculated one from the Materials Project"}, "ground_state": {"method": "r²SCAN+rVV10", "program": "dft", "energy_above_hull_meV_per_atom": 0, "magnetic_order": "none"}, "notes_on_the_results": {"notes": ["The undoped crystal's own electrons and holes change the coefficient by 10 μV/K or more up to 10¹⁸ per cm³ at 900 K, and the second set's often at heavier doping and lower temperature too. Those values hang on the gap, and on giving electrons and holes the same relaxation time. r²SCAN usually makes a gap too narrow. HSE06 gives these bands a gap of 1.80 eV.", "The bands have a gap of 1.24 eV, against a gap of 1.29 eV without spin–orbit coupling.", "Within 0.3 eV of their top, the valence bands have maxima at a point near k = (0.26, 0, −0.24) (2 valleys, in one spin–orbit branch), at a point near k = (0.28, 0, −0.24) (2 valleys, in one spin–orbit branch, 0.02 eV lower), at the zone-boundary point k = (0.5, 0, 0) (one valley, 0.09 eV lower), at a point near k = (0.28, 0, −0.24) (2 valleys, in one spin–orbit branch, 0.10 eV lower) and further off at other points. Here k is in the reciprocal axes of the conventional cell. Valleys with a barrier of under 15 meV between them count as one. Where the coupling parts the spins, a valley that is named for a point may lie beside it. Where two bands cross, the interpolation can make the crossing look like a valley.", "The sums count the calculated bands' states within 1.2 eV of the band edges, with BoltzTraP2's limit on the Fermi function's argument (fd._FD_XMAX) set to 60. For the second set, our script finds the mean squared velocity at each energy in bins of 0.005 meV, on up to eight randomly shifted k-meshes.", "BoltzTraP2 interpolated the bands from 1,260 k-points that symmetry leaves distinct, and misses further points near the edges by about 1 meV. The crystal's lattice planes lie up to 11.4 Å apart, so each k-point near a band edge was put on a line of 12 across the zone, at right angles to those planes. As a check, the sums were repeated with lines of half as many, and with a Fourier series that is smoother from one line to the next, each time with other random shifts. That changes the given tables of Seebeck coefficients and conductivities by 3% or less, with a coefficient's size taken as at least 86 μV/K and at most 500.", "The undoped values hang on the gap, and the coefficient above all on the assumption that electrons and holes have the same relaxation time. At 600 K they hold only for a perfect crystal, since a real one's defects can outnumber so few carriers. At 300 K so few carriers cross the gap that they aren't given."]}, "run_times": {"this_property": ["r²SCAN single point, 2 runs (26 atoms): 14 s (24 k-points) and 63 s (126 k-points) on 4 vCPUs.", "r²SCAN single point with band energies, 3 runs (26 atoms, 24 k-points): from 38 s (bands at 78 k-points) to 57 s (bands at 39 k-points) on 4 vCPUs, summing to 2.5 min.", "r²SCAN single point with band energies (26 atoms, 24 k-points, bands at 27 k-points): 19 s on 16 vCPUs (Intel Xeon Platinum 8259CL).", "r²SCAN+SOC single point with band energies, 5 runs (26 atoms, 24 k-points): from 69 s (bands at 44 k-points) to 4.8 min (bands at 109 k-points) on 16 vCPUs (Intel Xeon), summing to 17 min.", "r²SCAN+SOC single point with band energies, 4 runs (26 atoms, 24 k-points): from 3.9 min (bands at 196 k-points) to 5.5 min (bands at 197 k-points) on 16 vCPUs (Intel Xeon), summing to 19 min.", "BoltzTraP2, band interpolation and Boltzmann transport, 3 runs (26 atoms, 18 bands): from 27 s (1,072 irreducible k-points) to 32 s (1,260 irreducible k-points) on 4 vCPUs (AMD EPYC), summing to 88 s.", "BoltzTraP2, band interpolation and search for valleys (26 atoms, 18 bands, 481 irreducible k-points): 3 s on 4 vCPUs (Intel Xeon).", "Together these used 9.9 vCPU-hours."]}}